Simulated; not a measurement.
{"formula": "Sr3ScP3", "space_group": "P2_1/c", "property": "point defect", "of": {"defect": "Li on Sr's site", "site": ["Sr", "4e", 0.3125, 0.7356, 0.79]}, "method": {"name": "r²SCAN+rVV10 supercell at one k-point, searched from several starting structures in PBEsol, corrected for its size, and set against HSE06's band edges", "program": "VASP 6.6.1, with our DFT code for the band edges and the permittivity, and pydefect 0.10.1 for the correction", "known_error": "Twenty-four acceptors' levels were 0.26 eV from measured ones on average, and mostly too deep, and localised holes were up to 0.8 eV too deep; formation energies were 0.5 eV off for Schottky and Frenkel pairs, nearly all in halides, and a like calculation of neutral oxygen vacancies was 0.8 eV off."}, "notes": ["Charges from +3 to −1 were calculated, in a supercell of 56 atoms whose images lie 11.6 Å apart. There, at one mean-value k-point, away from Γ, VASP relaxed 23 defect structures with PBEsol, and then, with r²SCAN+rVV10, the best at each charge that the defect held. A relaxation stops, often at its first step in the second functional, once it is predicted to gain under 4 meV more in the first or 8 meV in the second, and that gain is counted. One that runs out of steps may have up to 50 meV left. The size correction (after Kumagai and Oba) uses a static permittivity of 13.9 to 14.9 by axis. Of three sites it is on the one that is lowest at a charge of −1, by 0.34 and 0.65 eV in PBEsol. Its other charges were started only there, and on another site its levels may differ.", "This Li has no valence electron left to give once the defect's charge is −1, so at +3 the further holes are on the host's atoms. Only the nearest neighbours are listed, so longer bonds may be left out.", "The remaining notes are on the crystal's structure and ground state.", "The gap in r²SCAN+rVV10 is typically 20 to 30% too narrow, by our tests."], "caution": "Some of these results are doubtful; see the notes after them.", "values": {"host_band_gap_eV": 2.35, "stable_charges": [3, 0, -1], "transition_levels": [{"charges": "+3/0", "above_valence_band_eV": 0.28, "below_conduction_band_eV": 2.06}, {"charges": "0/-1", "above_valence_band_eV": 0.37, "below_conduction_band_eV": 1.98}], "formation_energy_with_fermi_level_at_valence_band_top_eV": {"+3": 1.35, "+2": 2.05, "+1": 2.21, "0": 2.21, "-1": 2.58}, "formation_energy_with_fermi_level_in_mid_gap_eV": 1.4, "growth_for_these_energies": {"favours_the_defect": "most", "chemical_potentials_from_elements_at_0_K_eV": {"Li": -0.81, "Sr": -0.99}, "in_equilibrium_with": ["the phases into which the crystal would decompose, in its place", "solid Sr₃P₂ from the Materials Project", "solid Sr₅P₄ (structure by analogy)", "solid LiSrP from the Materials Project"]}, "unpaired_electrons": {"+3": 0, "0": 1, "-1": 0}}, "structure": {"cell": {"a": 8.717, "b": 7.664, "c": 12.157, "beta": 96.72}, "sites": [["Sr", "4e", 0.0901, 0.1666, 0.1269], ["Sr", "4e", 0.3125, 0.7356, 0.79], ["Sr", "4e", 0.4008, 0.2336, 0.9201], ["Sc", "4e", 0.1716, 0.5882, 0.0486], ["P", "4e", 0.0842, 0.0584, 0.3644], ["P", "4e", 0.2584, 0.6068, 0.5131], ["P", "4e", 0.3805, 0.0766, 0.6636]], "relaxed_in": "r²SCAN+rVV10", "starting_structure": "a calculated one from the Alexandria database"}, "ground_state": {"method": "r²SCAN+rVV10", "program": "our DFT code", "energy_above_hull_meV_per_atom": 33, "magnetic_order": "none"}, "notes_on_the_results": {"notes": ["Aligned by the mean electrostatic potential, HSE06's valence-band top lies 0.25 eV below r²SCAN+rVV10's, and its conduction-band bottom 0.22 eV above r²SCAN+rVV10's, whose gap is 1.89 eV with the supercell's settings. Unless it is said below, a deep level stays put while those edges move, so its depth changes by that edge's shift.", "The level (+3/0) takes more than one electron at once (negative U), and there the charge +2 lies 0.41 eV higher and +1 lies 0.29 eV higher. At the level (0/−1) the hole is localised on a single P (one with 1 Sc and 5 Sr neighbours), though it is at the point of spreading. Its energy is taken from the orbital that it empties, in the distorted cell with that orbital filled, since r²SCAN would spread it out, and moves with the valence-band top from r²SCAN to HSE06. In our tests holes that spread this far over their neighbours came out 0.2 to 0.3 eV too deep in a cell of the usual size.", "At a charge of −1, it has 3 P at 2.62 to 2.76 Å and 1 Sc at 3.52 Å, where Sr had 5 P at 2.93 to 3.49 Å and 1 Sc at 3.33 Å (of which 2 P are now 4.09 to 4.21 Å away), and lies 0.8 Å off the site. At a charge of +3, it has 3 P at 2.50 to 2.56 Å and 1 Sc at 3.47 Å, where Sr had 5 P at 2.93 to 3.49 Å and 1 Sc at 3.33 Å (of which 2 P are now 3.62 to 4.35 Å away), and lies 0.8 Å off the site, and one P atom has moved 2.4 Å off its site, and two P have formed a bond of 2.25 Å. At a charge of 0 the defect has the localised hole. 39% of its orbital is on one P, with 11% on another P nearby. The first P's bond to Sc, of 2.51 Å, lengthens by 0.05 Å, and its 5 bonds to Sr, of 2.96 to 3.22 Å, lengthen by between 0.06 and 0.13 Å.", "At a charge of +1 it or the atoms near it can rearrange, but the best such structure that was found misses being stable by 0.29 eV where it comes nearest: it has 3 P at 2.59 to 2.65 Å, where Sr had 5 P at 2.93 to 3.49 Å and 1 Sc at 3.33 Å (of which 1 Sc is now 3.56 Å away and 2 P are now 4.34 to 4.63 Å away), and lies 1.1 Å off the site, and one P atom has moved 1.7 Å off its site, and two P have formed a bond of 2.29 Å.", "These energies put the crystal 13 meV per atom above its competing phases of other formulas, which is within the functional's error, so it is taken as level with them, which narrows the chemical potentials' range or fixes them.", "The following capture's numbers are only for information, and aren't settled, since the carrier is loosely trapped, and in GaN such a one's emission came out 0.8 eV too low. At a charge of 0 the defect can capture an electron from the conduction-band bottom, which frees 1.98 eV. The atoms then move, by 2.6 amu^½ Å in mass-weighted distance, and give 0.36 eV to phonons, so the emission peaks at 1.62 eV. Of that relaxation, 0.13 eV is the correction for the cell's size, mostly for the ions' polarisation beyond it. The motion and its forces are only those within the cell. By the forces that set off that motion, the phonons' mean energy is 28 meV, and so the Huang–Rhys factor is 13. That makes the band 0.24 eV wide at half its height in the cold, and 0.34 eV at 300 K. The two states' parabolas cross 1.8 eV up, which is the classical barrier to capture without light. Any error in HSE06's gap passes into these energies.", "At a charge of +2 at least one starting structure didn't settle, or rearranged the whole cell, and is left out. That near the valence-band top, and at so high a charge, (+3/0) may not lie in the gap at all, given the error of the correction for the cell's size.", "The remaining notes are on the crystal's structure and ground state.", "The crystal lies 33 meV per atom above another structure of this formula, one built by analogy with a form of Sr₃InP₃, in space group Pnma."]}, "run_times": {"this_property": ["Our DFT code, r²SCAN single point (28 atoms, 18 k-points): 25 s on 4 vCPUs (Intel Xeon).", "Our DFT code, r²SCAN single point (28 atoms, 48 k-points): 15 s on 16 vCPUs (AMD EPYC).", "Our DFT code, r²SCAN single point with band energies, 4 runs (28 atoms): from 14 s (18 k-points, bands at 24 k-points) to 28 s (18 k-points, bands at 58 k-points) on 16 vCPUs, summing to 77 s.", "Our DFT code, HSE06 single point with band energies (28 atoms, 12 k-points, bands at 3 k-points): 4.4 min on 32 vCPUs (Intel Xeon).", "Our DFT code, r²SCAN DFPT Γ-point phonons, permittivity and Born charges with their ground state (28 atoms, 18 k-points, further k-points of its own for the field's response): 5.0 min on 16 vCPUs (Intel Xeon).", "pydefect, finite-size charge corrections, 35 runs: 1 to 4 s each on 4 vCPUs, summing to 78 s.", "Its runs, timed or not, include those on the perfect crystal, and any on an element, but not those behind its hull of competing phases."]}}